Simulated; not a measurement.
{"formula": "LaFeSn", "space_group": "P4/nmm", "property": "orbital make-up of the electronic states", "method": {"name": "r²SCAN, with Löwdin's projections of the states", "program": "our DFT code", "known_error": "In our tests on 61 crystals, our DFT code and VASP agreed within 0.05 eV on a centre and 1 point on a share nine times in ten, but another choice of orbitals often changes a share by 10 to 60% of itself, and typically moves a centre by 0.1 eV, or by 0.3 for an early metal's d and 0.7 for a metal's p."}, "notes": ["Our DFT code projects the states on free atoms' orbitals, made orthogonal by Löwdin's method, and our own script averages over energy, so counts and shares are approximate.", "A shell's centre is the mean energy of the middle 80% of its filled states, over all its element's atoms, and its marks are the means around their 10% and 90% points. Its count includes its share of the bonds, so a formally empty shell has one too.", "Energies are from the Fermi level, and states are counted down to −12 eV, or −17 for La 5d, Sn 5s and Sn 5p. A shell may have gaps between its marks, so its centre is a mean and needn't be a level. Weight in a distant band can pull a mark far out, and the centre too.", "Densities of states are of both spins, and are converged to about 5%, except beside narrow peaks and in dips. Those at the Fermi level are averaged over about 0.1 eV, so beside a steep edge they take in its tail.", "The rest of the states lies in shells that aren't named, such as most elements' outer s, or in no orbital, as between the atoms. Most metals' empty p shells aren't projected on, so their neighbours' counts and shares take in part of that weight.", "The d shell of La is wide enough to take in part of the neighbours' states, so its weight in the filled states and at the Fermi level can be too high.", "The f shell of La is empty in the free atom, so its count is mixed in from other states, and its weight in the filled states and at the Fermi level depends much on the projection.", "These states are calculated without spin–orbit coupling, which would split Sn 5p.", "The remaining notes are on the crystal's structure and ground state.", "r²SCAN puts the magnetic metals Cr, Fe and Co too low in energy beside many of their compounds, so one that has been made can seem unstable, most of all where that element is among its competing phases.", "r²SCAN can give a metal moments that are too large, or that the real one lacks, and can choose the wrong order."], "caution": "The crystal's structure or ground state is in some doubt; see the notes after the results.", "structure": {"origin_choice": 2, "cell": {"a": 4.638, "c": 7.113}, "sites": [["La", "2c", 0.25, 0.25, 0.3025], ["Fe", "2a", 0.75, 0.25, 0], ["Sn", "2c", 0.25, 0.25, 0.7928]], "relaxed_in": "r²SCAN", "starting_structure": "a guess, made by putting other elements into a known structure and scaling its cell"}, "values": {"filled_shells": {"La 5d": {"electrons_per_atom": 2.3, "centre_eV": -1.93, "lower_mark_eV": -5.9, "upper_mark_eV": -0.3}, "La 4f": {"electrons_per_atom": 0.1, "centre_eV": -1.59, "lower_mark_eV": -4.2, "upper_mark_eV": -0.3}, "Fe 3d": {"electrons_per_atom": 6.7, "centre_eV": -2.59, "lower_mark_eV": -3.9, "upper_mark_eV": -0.6}, "Sn 5s": {"electrons_per_atom": 1.4, "centre_eV": -7.7, "lower_mark_eV": -8.4, "upper_mark_eV": -5.1}, "Sn 5p": {"electrons_per_atom": 3.2, "centre_eV": -2.35, "lower_mark_eV": -4.1, "upper_mark_eV": -0.9}}, "states_at_the_fermi_level_per_eV_per_atom": 0.52, "mean_states_per_eV_per_atom_in_ranges_from_the_fermi_level": {"−1.5 to 0 eV": 0.87, "−0.3 to 0 eV": 0.37, "0 to 0.3 eV": 0.62, "0 to 1.5 eV": 0.9}, "shares_at_the_fermi_level_percent": {"La 5d": 49, "Fe 3d": 27, "Sn 5p": 12, "La 4f": 4, "the rest": 7}, "states_at_the_fermi_level_per_eV_per_atom_of_its_element": {"La 5d": 0.76, "La 4f": 0.062, "Fe 3d": 0.42, "Sn 5s": 0.006, "Sn 5p": 0.19}}, "ground_state": {"method": "r²SCAN", "program": "our DFT code", "energy_above_hull_meV_per_atom": 232, "magnetic_order": "antiferromagnetic"}, "notes_on_the_results": {"notes": ["Within 1.5 eV of the Fermi level the density of states, per eV and atom and averaged over about 0.1 eV, is highest (1.23) at −0.70 eV. Within 1.5 eV of the Fermi level it is lowest (0.33) at −0.15 eV.", "The remaining notes are on the crystal's structure and ground state.", "In its magnetic order, a distortion strains the crystal by up to 1.6% and shifts atoms by up to 0.06 Å, which is averaged out in the structure that is given."]}, "run_times": {"this_property": ["Our DFT code, r²SCAN single point with density of states (12 atoms, 160 k-points, 882-point k-mesh for the density of states, spin-polarised): 76 s on 16 vCPUs (AMD EPYC)."]}}